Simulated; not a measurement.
{"formula": "Ca2Au2Pb", "space_group": "P4/mbm", "property": "surface energy and work function", "of": {"face": "(1 1 0)", "terminations": ["2 Pb, with Ca at 0.87 Å beneath it as cut", "Ca, with Au at 0.58 Å beneath it as cut"]}, "method": {"name": "r²SCAN on a slab", "program": "dft", "known_error": "In our r²SCAN tests, work functions were 0.2 eV too low on average and up to 0.7 (37 faces of 16 crystals), and five elements' mean surface energies within 21% of measurement; compounds' are untested."}, "notes": ["The surface stress is rough: in our test on one face of a metal, it went from 0.8 to 1.9 N/m with the mesh and the thickness.", "The cut breaks 18.4 Ca–Pb (3.54 Å), 9.2 Au–Pb (3.21 Å) and 9.2 Ca–Au (3.01 Å) bonds per nm², for the two new faces together.", "The slab's two sides differ, so its energy and stress are their means, and any pair of numbers is in the order of the terminations.", "The slab is bare and stoichiometric. A learned potential (PET-OMat) chose its cut and starting positions, from which r²SCAN relaxed it, with its middle held. A reconstruction may have been missed, and no other thickness was tried.", "The values leave out spin–orbit coupling."], "structure": {"cell": {"a": 8.086, "c": 3.808}, "sites": [["Ca", "4g", 0.1738, 0.6738, 0], ["Au", "4h", 0.3771, 0.8771, 0.5], ["Pb", "2b", 0, 0, 0.5]], "relaxed_in": "r²SCAN", "starting_structure": "a measured one from the Crystallography Open Database", "slab": {"atoms": 30, "thickness_A": 17.2, "surface_cell": {"a": 3.81, "b": 11.43, "gamma": 90.0}}}, "values": {"mean_surface_energy_J_per_m2": 0.83, "work_function_eV": [4.01, 3.09], "mean_tensile_surface_stress_averaged_over_directions_N_per_m": 0.7, "outer_atoms_move_out_from_slab_middle_A": [{"Pb": -0.24}, {"Ca": -0.13}]}, "ground_state": {"method": "r²SCAN", "program": "dft", "energy_above_hull_meV_per_atom": 0, "magnetic_order": "none"}, "notes_on_the_results": {"notes": ["Another cut of this face gives 0.78 J/m², as the mean of its two sides.", "Another cut of this face gives 0.83 J/m²."]}, "run_times": {"this_property": ["The learned potential PET-OMat, first guess at the structure, which DFT may not use (10 atoms): 9 s on 4 vCPUs (Intel Xeon).", "The learned potential PET-OMat, screening and relaxations of candidate slabs, 3 runs (at most 112 atoms): from 39 s (1 face) to 3.7 min (10 faces) on 16 vCPUs (AMD EPYC), summing to 6.2 min.", "r²SCAN relaxation in a fixed cell (40 atoms, 20 k-points, cell with vacuum, 6 steps): 85 s on 16 vCPUs (Intel Xeon).", "r²SCAN single point (40 atoms, 35 k-points, cell with vacuum): 4 s on one H100 GPU.", "r²SCAN single point (10 atoms, 840 k-points): 1.9 min on 4 vCPUs (Intel Xeon 6975P-C).", "r²SCAN relaxation in a fixed cell, 5 runs (cell with vacuum): from 45 s (20 atoms, 50 k-points, 5 steps) to 2.3 min (60 atoms, 20 k-points, 5 steps) on 16 vCPUs (AMD EPYC), summing to 7.3 min.", "r²SCAN single point, 9 runs: from 14 s (10 atoms, 945 k-points) to 2.0 min (60 atoms, 40 k-points, cell with vacuum) on 16 vCPUs (AMD EPYC), summing to 8.0 min.", "Together these used 6.3 vCPU-hours and 4 s of an H100.", "These runs were for 6 cuts of its faces together."]}}